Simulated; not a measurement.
{"formula": "C9H8N2O6", "space_group": "P-1", "property": "spin–orbit splittings at the band edges", "method": {"name": "r²SCAN with spin–orbit coupling", "program": "dft", "known_error": "In our tests on 11 semiconductors with no atom heavier than tellurium, r²SCAN's split-off energies were typically 5% under the measured ones (in Carrier and Wei, arXiv:cond-mat/0403409), while its gaps are usually too narrow, and its spin splittings have had only one test against measurement (Sakano et al., arXiv:1205.3005)."}, "notes": ["The bands, and so the gap, were made self-consistent with spin–orbit coupling, with no atom moved.", "The crystal has an inversion, which with time reversal keeps every level twofold, so no band's spins are split.", "Coordinates of k are in the reciprocal axes of the conventional cell.", "The remaining notes are on the crystal's structure and ground state.", "In a crystal of molecules, the gap in r²SCAN+rVV10 was typically 35 to 45% narrower than by G₀W₀ in our tests."], "structure": {"cell": {"a": 7.06, "b": 7.401, "c": 10.313, "alpha": 106.83, "beta": 99.74, "gamma": 109.37}, "sites": [["C", "2i", 0.038, 0.0103, 0.2166], ["C", "2i", 0.0571, 0.8335, 0.2298], ["C", "2i", 0.0516, 0.2716, 0.6964], ["C", "2i", 0.11, 0.9291, 0.7276], ["C", "2i", 0.1941, 0.2063, 0.6404], ["C", "2i", 0.2246, 0.0368, 0.6568], ["C", "2i", 0.3205, 0.3277, 0.5707], ["C", "2i", 0.3471, 0.1683, 0.1444], ["C", "2i", 0.4263, 0.298, 0.0621], ["H", "2i", 0.0321, 0.4075, 0.6886], ["H", "2i", 0.0738, 0.2113, 0.1139], ["H", "2i", 0.2825, 0.7856, 0.7536], ["H", "2i", 0.3182, 0.361, 0.0256], ["H", "2i", 0.3386, 0.9891, 0.6154], ["H", "2i", 0.4233, 0.5761, 0.872], ["H", "2i", 0.4578, 0.2037, 0.9721], ["H", "2i", 0.4681, 0.6512, 0.5235], ["O", "2i", 0.1353, 0.7676, 0.7494], ["O", "2i", 0.1368, 0.716, 0.023], ["O", "2i", 0.2631, 0.6485, 0.201], ["O", "2i", 0.3144, 0.493, 0.5722], ["O", "2i", 0.4387, 0.2479, 0.511], ["O", "2i", 0.455, 0.0975, 0.2037], ["N", "2i", 0.1465, 0.1292, 0.1491], ["N", "2i", 0.1644, 0.7289, 0.147]], "relaxed_in": "r²SCAN+rVV10", "starting_structure": "a measured one from the Crystallography Open Database"}, "values": {"r²SCAN_gap_without_the_coupling_eV": 2.11, "r²SCAN_gap_with_the_coupling_eV": 2.11, "valence_top_at": "zone-boundary point k = (0, 0.5, −0.5)", "conduction_bottom_at": "zone-boundary point k = (0, 0.5, 0)", "valence_spin_splitting_meV": 0, "valence_spin_splitting_coefficient_α_eV_Å": 0, "conduction_spin_splitting_meV": 0, "conduction_spin_splitting_coefficient_α_eV_Å": 0}, "ground_state": {"method": "r²SCAN+rVV10", "program": "dft", "energy_above_hull_meV_per_atom": 308, "magnetic_order": "none"}, "notes_on_the_results": {"notes": ["Without the coupling, neither edge is a threefold level that lies clear of the other bands, so no split-off energy is given.", "The remaining notes are on the crystal's structure and ground state.", "Its volume ends 7% smaller than in the measured structure from which it began. The calculation leaves out thermal and zero-point expansion."]}, "run_times": {"this_property": ["r²SCAN single point, 2 runs (50 atoms): 6 s (24 k-points) and 15 s (100 k-points) on 16 vCPUs (AMD EPYC).", "r²SCAN single point with band energies, 3 runs (50 atoms, 24 k-points): from 11 s (bands at 30 k-points) to 18 s (bands at 90 k-points) on 16 vCPUs, summing to 43 s.", "r²SCAN+SOC single point with band energies (50 atoms, 24 k-points, with a search for the band edges over many further k-points): 37 s on 16 vCPUs (Intel Xeon).", "Together these used 27 vCPU-minutes."]}}